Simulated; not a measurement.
{"formula": "SiO2", "space_group": "P-1", "property": "orbital make-up of the electronic states", "method": {"name": "r²SCAN, with Löwdin's projections of the states", "program": "our DFT code", "known_error": "In our tests on 61 crystals, our DFT code and VASP agreed within 0.05 eV on a centre and 1 point on a share nine times in ten, but another choice of orbitals often changes a share by 10 to 60% of itself, and typically moves a centre by 0.1 eV, or by 0.3 for an early metal's d and 0.7 for a metal's p."}, "notes": ["Our DFT code projects the states on free atoms' orbitals, made orthogonal by Löwdin's method, and our own script averages over energy, so counts and shares are approximate.", "A shell's centre is the mean energy of the middle 80% of its filled states, over all its element's atoms, and its marks are the means around their 10% and 90% points. Its count includes its share of the bonds, so a formally empty shell has one too.", "What a shell has below the lowest energy that is counted, as in the 2s bands of N, O and F, is left out, so its count can be short.", "Energies are from the valence-band top, and states are counted down to −12 eV. A shell may have gaps between its marks, so its centre is a mean and needn't be a level. Weight in a distant band can pull a mark far out, and the centre too.", "The shares of the highest filled and the lowest empty state are means over any states that are degenerate with them. Those within 0.3 eV can differ, since a flatter band nearby can outweigh that state.", "The remaining notes are on the crystal's structure and ground state.", "The gap in r²SCAN is typically 20 to 30% too narrow, by our tests."], "caution": "Some of these results are doubtful; see the notes after them.", "structure": {"cell": {"a": 7.376, "b": 11.418, "c": 11.572, "alpha": 104.87, "beta": 94.34, "gamma": 96.11}, "sites": [["Si", "2i", 0.0429, 0.2385, 0.0688], ["Si", "2i", 0.0793, 0.5355, 0.7413], ["Si", "2i", 0.2206, 0.4109, 0.9296], ["Si", "2i", 0.3007, 0.5585, 0.377], ["Si", "2i", 0.3331, 0.8654, 0.0569], ["Si", "2i", 0.3776, 0.6364, 0.1415], ["Si", "2i", 0.4065, 0.1435, 0.1447], ["Si", "2i", 0.4338, 0.6403, 0.6412], ["O", "2i", 0.0202, 0.6582, 0.8247], ["O", "2i", 0.0807, 0.5253, 0.367], ["O", "2i", 0.1051, 0.4373, 0.8176], ["O", "2i", 0.1145, 0.297, 0.9651], ["O", "2i", 0.1317, 0.8631, 0.9896], ["O", "2i", 0.2016, 0.1761, 0.1239], ["O", "2i", 0.2419, 0.5303, 0.0435], ["O", "2i", 0.2685, 0.5681, 0.6892], ["O", "2i", 0.3265, 0.7689, 0.1369], ["O", "2i", 0.3573, 0.624, 0.275], ["O", "2i", 0.3717, 0.6497, 0.5076], ["O", "2i", 0.3911, 0.4332, 0.3598], ["O", "2i", 0.3989, 0.0012, 0.142], ["O", "2i", 0.4167, 0.3772, 0.8908], ["O", "2i", 0.4772, 0.8272, 0.9597], ["O", "2i", 0.4922, 0.7766, 0.7267]], "relaxed_in": "r²SCAN", "starting_structure": "a calculated one from the Materials Project"}, "values": {"filled_shells": {"Si 3p": {"electrons_per_atom": 0.9, "centre_eV": -4.52, "lower_mark_eV": -6.8, "upper_mark_eV": -1.7}, "O 2p": {"electrons_per_atom": 5.2, "centre_eV": -2.64, "lower_mark_eV": -6.7, "upper_mark_eV": -0.4}}, "shares_within_0.3_eV_of_the_valence_band_top_percent": {"O 2p": 98, "Si 3p": 1, "the rest": 1}, "shares_within_0.3_eV_of_the_conduction_band_bottom_percent": {"Si 3p": 7, "O 2p": 4, "the rest": 89}, "shares_of_the_highest_filled_state_percent": {"O 2p": 99, "the rest": 1}, "shares_of_the_lowest_empty_state_percent": {"O 2p": 3, "Si 3p": 1, "the rest": 96}}, "ground_state": {"method": "r²SCAN", "program": "our DFT code", "energy_above_hull_meV_per_atom": 19, "magnetic_order": "none"}, "notes_on_the_results": {"notes": ["The rest of the states lies in shells that aren't named, such as most elements' outer s, or in no orbital, as between the atoms. At the conduction-band bottom it is so large that the named shells are a poor description.", "The remaining notes are on the crystal's structure and ground state.", "The crystal lies 19 meV per atom above another structure of this formula, a measured one (COD 9005017) in space group P3_221."]}, "run_times": {"this_property": ["Our DFT code, r²SCAN single point with density of states (48 atoms, 36 k-points, 200-point k-mesh for the density of states): 2.5 min on 16 vCPUs (AMD EPYC)."]}}